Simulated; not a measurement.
{"formula": "FeV2Se4", "space_group": "C2/m", "property": "band gap", "method": {"name": "HSE06, without phonons or spin–orbit coupling", "program": "dft", "known_error": "In our tests on 44 magnetic insulators of 3d metals, HSE06 missed the measured gap, mostly an edge of absorption, by 0.7 eV on average, and was usually too wide."}, "notes": ["Whether the gap is direct is judged in the zone of the magnetic cell, which is twice as large as the crystal's primitive cell and folds its bands.", "HSE06 can open a false gap in a magnetic chalcogenide, pnictide or intermetallic compound of V, Cr, Fe, Co or Ni that is really a metal, or make a real gap far too wide: in one of our tests three times the measured one.", "The remaining notes are on the crystal's structure and ground state.", "r²SCAN can give a metal moments that are too large, or that the real one lacks, and can choose the wrong order."], "caution": "The crystal's structure or ground state is in some doubt; see the notes after the results.", "values": {"band_gap_eV": 0.83, "gap_type": "indirect", "least_direct_gap_eV": 1.18}, "structure": {"cell": {"a": 13.112, "b": 3.661, "c": 6.394, "beta": 118.18}, "sites": [["Fe", "2a", 0, 0, 0], ["V", "4i", 0.2514, 0, 0.2862], ["Se", "4i", 0.1153, 0, 0.4535], ["Se", "4i", 0.366, 0, 0.0299]], "relaxed_in": "r²SCAN", "starting_structure": "a calculated one from the Materials Project"}, "ground_state": {"method": "r²SCAN", "program": "dft", "energy_above_hull_meV_per_atom": 37, "band_gap_eV": 0.0, "magnetic_order": "antiferromagnetic"}, "notes_on_the_results": {"notes": ["The structure was relaxed as a metal's, since r²SCAN leaves it no gap.", "The remaining notes are on the crystal's structure and ground state.", "Another structure of this formula, one from the Materials Project in space group Cm, lies 12 meV per atom below the crystal.", "In its magnetic order, a distortion strains the crystal by up to 1.2% and shifts atoms by up to 0.05 Å, which is averaged out in the structure that is given.", "The ground state's bands, in r²SCAN, touch or overlap only slightly, and that functional can close a real gap."]}, "run_times": {"this_property": ["HSE06 single point with band energies, 2 runs (14 atoms, 60 k-points, bands at 14 k-points, spin-polarised): 87 s to 1.8 min each on 16 vCPUs (AMD EPYC).", "PBEsol+U single point, 6 runs (14 atoms, 12 k-points, spin-polarised): 11 to 22 s each on 4 vCPUs (Intel Xeon), summing to 90 s.", "PBEsol+U search for the lowest filling of the orbitals (14 atoms, 12 k-points, spin-polarised, light settings): 1.8 min on 4 vCPUs (Intel Xeon).", "Together these used 65 vCPU-minutes."]}}